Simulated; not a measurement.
{"formula": "Ge", "space_group": "Fd-3m", "property": "the elastic constants, and the bulk, shear and Young's moduli", "method": {"name": "small strains, starting from the crystal as relaxed in vdW-DF3-opt2", "program": "VASP 6.6.1", "run_in": "vdW-DF3-opt2", "as_run": ["VASP strained the relaxed crystal, in vdW-DF3-opt2."], "in_general": "The cell is strained slightly along each independent direction, its atoms are relaxed, and the elastic constants are read from the stresses, in the ground state's own method and magnetic order. The moduli are Hill's means for a dense polycrystal at 0 K. They say how a perfect crystal gives at first, and nothing of when it yields or breaks. Our DFT code, VASP or ABINIT gives the forces and stresses, and our own scripts fit the constants to them. Outside our DFT code they also relax the atoms, and they correct VASP's stress for its cutoff."}, "notes": ["VASP strained the relaxed crystal, in vdW-DF3-opt2."], "structure": {"origin_choice": 2, "cell": {"a": 5.718}, "sites": [["Ge", "8a", 0.125, 0.125, 0.125]], "relaxed_in": "vdW-DF3-opt2", "starting_structure": "a measured one from the Crystallography Open Database"}, "values": {"bulk_modulus_in_GPa": 62, "shear_modulus_in_GPa": 46, "Young's_modulus_in_GPa": 111}, "notes_on_the_results": {"notes": ["Elastic constants in GPa (atoms relaxed under strains of about 2%): C₁₁ = 107, C₁₂ = 39.5, C₄₄ = 57.2.", "A polycrystal, by Hill's mean: bulk modulus 62.1 GPa, shear modulus 46.4 GPa, Young's modulus 111 GPa, Poisson's ratio 0.20."]}, "run_times": {"this_calculation": ["The learned potential PET-OMat, finite-difference Hessian to precondition DFT's relaxation, 2 runs (2 atoms): 7 to 8 s each on 4 vCPUs (AMD EPYC).", "VASP, vdW-DF3-opt2 relaxation in a fixed cell for the elastic constants, 2 runs (2 atoms, 20×20×20 k-mesh, 3 steps): 3.1 to 3.5 min each on 16 vCPUs (AMD EPYC).", "Together these used 1.8 vCPU-hours."]}}